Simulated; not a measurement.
{"formula": "V5Si2P", "space_group": "I4/mcm", "property": "plasma frequency and Fermi velocity", "method": {"name": "r²SCAN", "program": "The DFT code and BoltzTraP2 26.3.1", "known_error": "In our tests on 28 metals, its plasma frequencies missed the measured ones by 13% in the median and were mostly too high, most of all in the magnets Fe and FeSn, at 1.7 and 2.6 times the measured."}, "notes": ["BoltzTraP2 interpolated the bands from 625 irreducible k-points. The sums over the Fermi surface are at 300 K, without spin–orbit coupling. The plasma frequency is Drude's, unscreened. All electrons are taken to have one mean free path λ, which isn't calculated. Correlations that make electrons heavier are left out."], "structure": {"cell": {"a": 6.105, "c": 10.947}, "sites": [["V", "4c", 0, 0, 0], ["V", "16l", 0.166, 0.666, 0.1529], ["Si", "8h", 0.3668, 0.8668, 0], ["P", "4a", 0, 0, 0.25]], "relaxed_in": "r²SCAN", "starting_structure": "a calculated one from the Alexandria database"}, "values": {"plasma_frequency_eV": 3.85, "rms_fermi_velocity_1e5_m_per_s": 3.14, "resistivity_times_mean_free_path_1e-16_ohm_m2": 10.9, "lowest_plasma_frequency_eV": 3.82, "highest_plasma_frequency_eV": 3.86, "resistivity_times_mean_free_path_along_best_axis_1e-16_ohm_m2": 10.6, "resistivity_times_mean_free_path_along_worst_axis_1e-16_ohm_m2": 11.5}, "ground_state": {"method": "r²SCAN", "program": "dft", "energy_above_hull_meV_per_atom": 62, "magnetic_order": "none"}, "notes_on_the_results": {"notes": ["The plasma frequency is 3.86 eV in the ab plane and 3.82 along c, with a root mean square of 3.85. On their own k-mesh, these sums have 0.73 states per eV and atom at the Fermi level.", "The resistivity times λ is 10.6 × 10⁻¹⁶ Ω m² in the ab plane and 11.5 along c, with a harmonic mean of 10.9."]}, "run_times": {"this_property": ["r²SCAN single point with band energies, 7 runs (16 atoms, 245 k-points): from 9 s (bands at 50 k-points) to 39 s (bands at 625 k-points) on 16 vCPUs, summing to 2.3 min.", "BoltzTraP2, band interpolation and Boltzmann transport, 4 runs (16 atoms): from 4 s (13 bands, 50 irreducible k-points) to 6 s (13 bands, 625 irreducible k-points) on 4 vCPUs (Intel Xeon), summing to 21 s.", "Together these used 38 vCPU-minutes."]}}